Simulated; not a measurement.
{"formula": "SrCoPH", "space_group": "P4/nmm", "property": "plasma frequency and Fermi velocity", "method": {"name": "r²SCAN", "program": "The DFT code and BoltzTraP2 26.3.1", "known_error": "In our tests on 28 metals, its plasma frequencies missed the measured ones by 13% in the median and were mostly too high, most of all in the magnets Fe and FeSn, at 1.7 and 2.6 times the measured."}, "notes": ["BoltzTraP2 interpolated the bands from 400 irreducible k-points. The sums over the Fermi surface are at 300 K, without spin–orbit coupling. The plasma frequency is Drude's, unscreened. All electrons are taken to have one mean free path λ, which isn't calculated. Correlations that make electrons heavier are left out.", "These are the figures of the magnetic order that is given, and can change much with that order.", "The remaining notes are on the crystal's structure and ground state.", "r²SCAN can give a metal moments that are too large, or that the real one lacks, and can choose the wrong order."], "caution": "The crystal's structure or ground state is in some doubt; see the notes after the results.", "values": {"plasma_frequency_eV": 3.42, "rms_fermi_velocity_1e5_m_per_s": 5.49, "resistivity_times_mean_free_path_1e-16_ohm_m2": 23.2, "lowest_plasma_frequency_eV": 0.34, "highest_plasma_frequency_eV": 4.18, "resistivity_times_mean_free_path_along_best_axis_1e-16_ohm_m2": 15.5, "resistivity_times_mean_free_path_along_worst_axis_1e-16_ohm_m2": null, "spin_polarisation_of_current_percent": 40}, "structure": {"origin_choice": 2, "cell": {"a": 3.861, "c": 8.519}, "sites": [["Sr", "2c", 0.25, 0.25, 0.3296], ["Co", "2a", 0.75, 0.25, 0], ["P", "2c", 0.25, 0.25, 0.8733], ["H", "2b", 0.75, 0.25, 0.5]], "relaxed_in": "r²SCAN", "starting_structure": "a calculated one, made by putting other elements into a structure from the Materials Project or the Crystallography Open Database and relaxing it with the learned potential PET-OMat"}, "ground_state": {"method": "r²SCAN", "program": "dft", "energy_above_hull_meV_per_atom": 0, "magnetic_order": "ferromagnetic", "kind_of_order_is_decided_in_this_method": false}, "notes_on_the_results": {"notes": ["The plasma frequency is 4.18 eV in the ab plane and 0.34 along c, with a root mean square of 3.42.", "The resistivity times λ is 15.5 × 10⁻¹⁶ Ω m² in the ab plane and 2500 along c, with a harmonic mean of 23.2. A product of over 999 isn't given as a value, since it is only rough, and the k-mesh's noise can make it far too low.", "The mean plasma frequency is 2.86 eV for the majority spin and 1.88 eV for the minority spin, which add in squares. In these sums the two spins have 0.16 and 0.08 states per eV and atom, with root-mean-square velocities of 5.58 and 5.30 × 10⁵ m/s. With one relaxation time, the current's spin polarisation is 40%, in favour of the majority spin.", "The remaining notes are on the crystal's structure and ground state.", "The magnetic order is undecided, since the lowest states are too close to rank with confidence."]}, "run_times": {"this_property": ["r²SCAN single point with band energies, 5 runs (8 atoms, 648 k-points, spin-polarised): from 11 s (bands at 72 k-points) to 16 s (bands at 320 k-points) on 16 vCPUs (Intel Xeon), summing to 70 s.", "BoltzTraP2, band interpolation and Boltzmann transport, 3 runs (8 atoms, 9 bands): from 6 s (72 irreducible k-points) to 7 s (400 irreducible k-points) on 4 vCPUs (AMD EPYC), summing to 19 s.", "Together these used 20 vCPU-minutes."]}}